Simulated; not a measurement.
{"formula": "TlNi2Se2", "space_group": "I4/mmm", "property": "electric field gradients and quadrupole couplings", "method": {"name": "r²SCAN", "program": "our DFT code", "known_error": "In our tests on 74 crystals, none a known magnet or with a U, 83 quadrupole couplings lay typically 10% from the measured ones, but small ones can be far off, and in four salts with nearly degenerate d orbitals Fe's Mössbauer splittings were mostly 1.6 to 3 times too large."}, "notes": ["The gradients are for atoms at rest. Vzz is the tensor's principal value of largest size. A coupling is the size of eQVzz/h, for the isotope's tabulated quadrupole moment Q (Stone, IAEA, INDC(NDS)-0833, 2021).", "Spin–orbit coupling is left out, which can move the gradients at and beside Tl. In our tests it moved some heavy elements' by next to nothing, and Bi's in Bi₂Se₃ by over half.", "The gradient at Ni is less sure than the known error says. In our repeats of gradients over 0.3 × 10²¹ V/m² that passed our other checks, our DFT code's and VASP's sizes differed by over a quarter at 17 of 48 sites of Ni and 12 of 44 of Ir, against 4% of all others.", "We haven't compared a gradient at Tl with measurement, so the known error doesn't cover it.", "The gradients are those of the magnetic state, whose order, uneven filling of the orbitals or slight distortion can give a site a gradient or an asymmetry that the structure's symmetry forbids. Where it makes a site's atoms differ, the largest is given. An NQR line leaves out the hyperfine field of that order, which would split it.", "The remaining notes are on the crystal's structure and ground state.", "r²SCAN can give a metal moments that are too large, or that the real one lacks, and can choose the wrong order."], "caution": "Some of these results are doubtful; see the notes after them.", "values": {"sites": {"Tl": {"Vzz_1e21_V_per_m2": 0.81, "asymmetry": 0.0}, "Ni": {"Vzz_1e21_V_per_m2": -1.75, "asymmetry": 0.0, "Vzz_axis": "along c", "isotope": "61Ni", "quadrupole_coupling_size_MHz": 6.85, "highest_NQR_line_MHz": 3.43}, "Se": {"Vzz_1e21_V_per_m2": -7.49, "asymmetry": 0.0}}}, "structure": {"cell": {"a": 3.721, "c": 14.603}, "sites": [["Tl", "2a", 0, 0, 0], ["Ni", "4d", 0, 0.5, 0.25], ["Se", "4e", 0, 0, 0.3517]], "relaxed_in": "r²SCAN", "starting_structure": "a measured one from the Crystallography Open Database"}, "ground_state": {"method": "r²SCAN", "program": "our DFT code", "energy_above_hull_meV_per_atom": 39, "magnetic_order": "antiferromagnetic"}, "notes_on_the_results": {"notes": ["By Löwdin's projections, Ni's d orbitals hold 8.81 electrons, and dxy + dx²−y² − (dxz + dyz)/2 − dz² is −0.07, with z along the axis of Vzz. These counts move charge from anions to cations, so they compare only between sites with like neighbours, and to about 0.03 electron. A positive imbalance makes Vzz more positive, but uneven p orbitals, which aren't counted, often outweigh it.", "At Tl and Se, a coarser mesh of k-points may change the gradient by up to a quarter, or by 0.04 × 10²¹ V/m² where it is small.", "The remaining notes are on the crystal's structure and ground state.", "Its cell's c ends 9% longer than in the measured structure from which it began, which is beyond the usual error."]}, "run_times": {"this_property": ["Our DFT code, r²SCAN single point with electric field gradients, 2 runs (10 atoms, spin-polarised): 25 s (864 k-points) and 58 s (1,936 k-points) on 16 vCPUs (AMD EPYC).", "Our DFT code, r²SCAN single point (10 atoms, 512 k-points, spin-polarised): 25 s on 16 vCPUs (AMD EPYC).", "Together these used 29 vCPU-minutes."]}}